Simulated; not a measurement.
{"what": "Modifying a surface, as before an etch: added HCl, on hydroxylated α-Al₂O₃(0001), with 15.3 bridging OH per nm²", "coverage": "6 HCl molecules in the cell, which is 4.4 per nm², or 6/7 for each (1×1) cell of the unreconstructed face", "series": "The coverage changes, through 1, 2, 4, 6 and 8 in the cell.", "method": "Plane-wave PAW DFT in our DFT code, with a smooth cutoff centred on 570 eV, a Γ-centred 2×2 mesh, a dipole correction, and Gaussian smearing of 0.02 eV, extrapolated to zero. Slabs and gases were relaxed in r²SCAN+rVV10. RPBE, rev-vdW-DF2 and HSE06 are single points on the r²SCAN+rVV10 structures and lattice, and of those only rev-vdW-DF2 has dispersion. The cell keeps the untreated lattice, so a modified layer can be strained. Energies have no zero-point, thermal or spin–orbit terms, and none is a barrier. Each slab's energy had a search for lower electronic states, spin-polarised ones included (a lighter one in HSE06). Each gas is the lowest of a few shapes, in each functional's own lowest spin, which needn't be the measured ground state.", "starting_surface": "Al₄₉H₂₁O₈₄, over 137.0 Å². The slab was cut from the bulk crystal, with 4 Al–O₃–Al layers, of which the lowest is held. Each outer Al was replaced by three H. Its back is bare and relaxed.", "search": "Basin hopping with short anneals, on the learned potentials PET-MAD-XS and PET-MAD-S (1.6), which have no spin, tried 9,613 structures, with the added atoms on the surface, in its bonds and beneath it. The lowest structures at a lower coverage (repeated at other sites) and with other added elements were also tried here, first on a learned potential. The surface's own atoms could move, but none was added or lost. A structure didn't count if a molecule had come off (but for a hydride that hydrogen bonds hold), if two like added atoms had bonded, if one lay among the held atoms, or if it stood over 6 Å above the starting top. DFT calculated 16 of them and relaxed 13, with PET-MAD-S choosing the optimiser's steps. The lowest in this cell needn't be the real surface's form, nor one that it can reach.", "known_errors": "This surface's values haven't been checked against measurements. On elemental metals, r²SCAN+rVV10 overbound 14 measured adatoms by a mean 12% of their bonds (0.41 eV), and RPBE erred by 5%. Against nine measured enthalpies of reactions among main-group gases, the bare electronic energies were off by a mean 2% (0.16 eV) in r²SCAN+rVV10, 8% in RPBE, 5% in rev-vdW-DF2 and 2% in HSE06. Against four of tungsten's fluorides, which also lack spin–orbit coupling, r²SCAN+rVV10 overbound by a mean 7% (0.9 eV). Removal energies haven't been checked against measurements, and aren't etch rates. They can jump by several eV between coverages, with how well the hole heals. Of about 1,600 whose remaining atoms another calculation also reached, a fifth were over 10% lower with the rest in its lowest known form. RPBE's removal energies can be far below the others'. In one test each on Si, TiN and HfO₂, relaxing the slabs in RPBE at its own volume raised them by 1, 5 and 19% (up to 0.65 eV), which closed under a fifth of that difference. A second search, twice as hard and from another seed, ended over 0.05 eV a cell above or below the first in 3 of 78 plain overlayers, and in 33 of 76 rebuilt layers. Those 33 differed by a median 3% of the mean reaction energy (0.04 eV), and four by over 10%. On the same structures and one k-point, VASP differed from our DFT code by a mean 0.7% in both 173 reaction energies (0.01 eV) and 100 removal energies (0.03 eV).", "lowest_structure_in_r²SCAN+rVV10": "The added atoms lie on the surface, and break none of its back bonds. Still whole: 3 of the 6 HCl. Formed, and still on the surface: 3 H₂O (3 bonded to an atom of the surface).", "reaction_energies_eV (negative is downhill)": [{"reaction": "HCl(g) → HCl(surface, split or whole)", "mean_from_the_starting_surface": {"r²SCAN+rVV10": -0.72, "RPBE": -0.26, "rev-vdW-DF2": -0.68, "HSE06": -0.47}, "methods_on_its_sign": "they agree", "mean_from_4_to_6_in_the_cell": {"r²SCAN+rVV10": -0.57, "RPBE": -0.15, "rev-vdW-DF2": -0.55, "HSE06": -0.32}}], "taking_off_an_atom": {"about": "The energy to take one atom of the surface into the gas, alone or with ligands from within 5 Å. PET-MAD-S ranked up to 12 unlike atoms that have enough within that reach, mostly with only their own and the nearest others, and DFT relaxed what the easiest of those left behind. That had no further search, so each value is an upper bound on its reaction's energy in this cell. A lone atom was taken from a modified site. Bonds and moves are net changes, since a like atom can drop into the hole. Only these products were tried.", "from_this_surface": [{"leaves_as": "AlCl₃(g)", "its_unpaired_electrons_in_r²SCAN+rVV10": 0, "energy_eV": {"r²SCAN+rVV10": 3.68, "RPBE": 1.8, "rev-vdW-DF2": 3.49, "HSE06": 2.77}, "methods_on_the_sign": "they agree", "bonds_cut": {"Al–O": 6, "Cl–H": 3}, "net_bonds_gained_by_the_rest": {"O–H": 1, "Cl–H": 1}, "its_ligands": "It had none of its 3 ligands, and took 3 from other atoms.", "atoms_tried": 2, "largest_move_of_the_rest_Å": 1.82}, {"leaves_as": "H₂O(g)", "its_unpaired_electrons_in_r²SCAN+rVV10": 0, "energy_eV": {"r²SCAN+rVV10": 1.32, "RPBE": 0.85, "rev-vdW-DF2": 1.26, "HSE06": 1.02}, "methods_on_the_sign": "they agree", "bonds_cut": {"Al–O": 2, "Cl–H": 1}, "net_bonds_gained_by_the_rest": {"Al–Cl": 1, "O–H": -1}, "its_ligands": "It had 1 of its 2 ligands, and took 1 from other atoms.", "atoms_tried": 12, "largest_move_of_the_rest_Å": 2.1}]}, "the_modified_layer": {"about": "All in r²SCAN+rVV10, as means over each group. For the surface's own atoms, two numbers are the values before and after the modification. Bonds are judged by distance. A back bond joins two of the starting surface's atoms, other than H and terminal groups, and counts as broken once it's 25% longer or another atom has gone into it. ICOHP (more negative for a stronger covalent bond, and not a bond energy) and the bond order ICOBI come from our DFT code's own, still provisional projection, and compare only between bonds of the same elements. Bader's charges are left out where their basins are in doubt. Löwdin's depend on the projection, and show only trends.", "added_atoms": [{"atoms": "4 Cl, bonded to 1 H", "height_over_those_Å": 0.67, "Bader_charge_e": -0.51, "Löwdin_charge_e": -0.29, "Cl–H": {"length_Å": 1.415, "range_Å": [1.33, 1.58], "ICOHP_eV": -6.18, "ICOBI": 0.67}}, {"atoms": "2 Cl, held by hydrogen bonds alone", "Bader_charge_e": -0.67, "Löwdin_charge_e": -0.45}, {"atoms": "3 H, bonded to 1 Cl", "height_over_those_Å": -0.43, "Bader_charge_e": 0.41, "Löwdin_charge_e": 0.25, "H–Cl": {"length_Å": 1.359, "range_Å": [1.33, 1.4], "ICOHP_eV": -6.82, "ICOBI": 0.74}}, {"atoms": "2 H, bonded to 1 O", "height_over_those_Å": 0.99, "Bader_charge_e": 0.61, "Löwdin_charge_e": 0.34, "H–O": {"length_Å": 1.06, "ICOHP_eV": -7.18, "ICOBI": 0.57}}, {"atoms": "1 H, bonded to 1 Cl and 1 O", "height_over_those_Å": -0.14, "Bader_charge_e": 0.55, "Löwdin_charge_e": 0.3, "H–O": {"length_Å": 1.178, "ICOHP_eV": -5.22, "ICOBI": 0.44}, "H–Cl": {"length_Å": 1.582, "ICOHP_eV": -4.27, "ICOBI": 0.46}}], "lowest_and_highest_added_atom_over_the_starting_top_Å": [0.16, 2.19], "mean_distance_to_the_nearest_like_added_atom_Å": {"H": 3.23, "Cl": 3.78}, "the_surface's_atoms": [{"atoms": "3 O, bonded to 1 H of the added atoms", "rise_Å": 0.01, "Bader_charge_e": [-1.5, -1.42], "change_of_Löwdin_charge_e": 0.17, "back_bonds_an_atom": {"before": 2.0, "kept": 2.0}, "kept_back_bonds": {"to": "Al", "length_Å": [1.871, 1.979], "ICOHP_eV": [-5.18, -3.94], "ICOBI": [0.432, 0.317]}}], "broken_back_bonds_in_the_cell": 0, "held_by_hydrogen_bonds_alone": {"HCl": 3, "Cl⁻": 2}}, "levels_eV": {"about": "The edges are the highest filled and lowest empty levels on the mesh, from the vacuum over the top face. The whole slab's are often states of its untreated back, so the upper half's take only levels with a third or more of their weight above about the starting slab's middle, and can jump by 1 eV or more as a level crosses that share. They are a thin slab's, which may be surface states, and aren't the bulk's ionisation energy or electron affinity.", "edges": {"r²SCAN+rVV10": {"before": {"whole_slab": [-5.57, -0.57], "upper_half": [-5.71, -0.57]}, "after": {"whole_slab": [-8.29, -3.06], "upper_half": [-8.29, -1.98]}}, "HSE06": {"before": {"whole_slab": [-6.32, -0.63], "upper_half": [-6.5, -0.63]}, "after": {"whole_slab": [-8.92, -3.07], "upper_half": [-8.92, -1.86]}}}, "rise_of_the_vacuum_level_over_the_held_atoms'_potential": {"r²SCAN+rVV10": 2.97, "RPBE": 2.94, "rev-vdW-DF2": 2.84, "HSE06": 3.04}}, "other_structures": {"others_that_r²SCAN+rVV10_relaxed_to_within_0.01_to_0.2_eV_a_cell": 9, "some_with_other_sites_or_bonds (which needn't be the next lowest)": [{"r²SCAN+rVV10_energy_above_this_one_eV_a_cell": 0.04, "added_atoms": "3 Cl bonded to 1 H; 3 Cl held by hydrogen bonds alone; 3 H bonded to 1 Cl; 3 H bonded to 1 O. Broken bonds of the surface's own: 0."}, {"r²SCAN+rVV10_energy_above_this_one_eV_a_cell": 0.29, "added_atoms": "4 H bonded to 1 O; 3 Cl held by hydrogen bonds alone; 2 Cl bonded to 1 H; 2 H bonded to 1 Cl; 1 Cl bonded to 2 Al. Broken bonds of the surface's own: 2."}]}, "structure": {"about": "Relaxed in r²SCAN+rVV10, in Cartesian Å, and without its 70 deepest atoms.", "cell": [[12.576, 0.0, 0.0], [-6.288, 10.891, 0.0], [0.0, 0.0, 27.0]], "added": ["Cl 5.62 9.44 11.66", "H 5.26 10.72 11.60", "Cl -1.55 8.42 11.54", "H -2.27 9.55 11.53", "Cl 2.18 4.93 11.22", "Cl 3.01 0.30 11.19", "Cl 11.08 1.76 11.18", "Cl 6.61 3.41 11.11", "H 2.79 4.71 9.99", "H 7.35 3.17 9.73", "H -0.66 1.57 9.64", "H 3.82 0.05 9.63"], "others": ["H 2.60 1.78 9.51", "H 4.38 7.54 9.51", "H -0.16 8.93 9.51", "H 1.68 6.46 9.51", "H 5.38 9.58 9.51", "H 8.86 5.95 9.51", "H 7.22 0.22 9.50", "H -1.91 3.32 9.50", "H 0.76 4.40 9.50", "H -2.62 8.03 9.50", "H 6.16 4.87 9.50", "H -4.58 10.59 9.50", "H 5.31 2.84 9.49", "H 9.81 1.28 9.49", "H 7.51 8.36 8.71", "H 3.04 9.92 8.68", "H -0.57 6.80 8.67", "O 4.20 0.02 8.65", "O -0.29 1.57 8.64", "O 7.76 3.12 8.63", "H 4.97 0.64 8.62", "O 2.28 9.32 8.62", "O 3.23 4.66 8.62", "H 0.46 2.21 8.62", "O 6.94 0.47 8.62", "O 6.76 7.75 8.62", "O -1.32 6.19 8.61", "H 3.99 5.28 8.61", "H 8.51 3.75 8.60", "O -2.93 8.24 8.60", "O 4.22 7.33 8.59", "O 5.15 9.80 8.59", "O 8.71 5.75 8.58", "O 2.46 2.00 8.58", "O 1.53 6.65 8.58", "O 10.53 3.53 8.57", "O 0.64 4.19 8.57", "O 6.03 5.09 8.56", "O -0.26 8.89 8.56", "O 5.15 2.64 8.55", "O -4.72 10.46 8.54", "O 9.65 1.11 8.54", "Al 2.68 7.79 7.75", "Al 7.17 6.23 7.75", "Al -0.91 4.67 7.74", "Al 3.60 3.10 7.72", "Al 8.09 1.53 7.71", "Al 6.30 10.84 7.70", "Al -1.79 9.29 7.69", "Al 5.39 8.28 7.43", "Al 0.92 9.84 7.42", "Al -2.69 6.72 7.42", "Al 1.78 5.19 7.39", "Al 6.26 3.64 7.36", "Al 2.66 0.53 7.35", "Al 10.74 2.09 7.34", "O -0.68 10.30 6.49", "O -3.17 9.83 6.48", "O 6.71 2.04 6.48", "O 11.20 0.49 6.48", "O 2.97 6.33 6.47", "O 2.21 3.59 6.47", "O 8.31 7.18 6.47", "O 3.81 8.73 6.47", "O -0.62 3.21 6.47", "O 7.46 4.77 6.47", "O 3.87 1.66 6.47", "O 1.10 0.97 6.46", "O 1.31 8.26 6.46", "O 5.80 6.70 6.46", "O -2.29 5.14 6.46", "O 8.36 0.11 6.46", "O 0.21 5.61 6.45", "O 9.18 2.52 6.45", "O 6.57 9.45 6.45", "O -1.53 7.89 6.45", "O 4.69 4.06 6.45", "Al 3.60 10.36 5.62", "Al -4.48 8.80 5.62", "Al 0.01 7.25 5.62", "Al 5.40 1.03 5.61", "Al 4.49 5.71 5.61", "Al 0.90 2.61 5.60", "Al 8.98 4.16 5.60"]}, "beyond_DFT": {"method": "The RPA is exact exchange and the random-phase approximation's correlation on PBEsol's orbitals, in our DFT code, as single points without spin on the r²SCAN+rVV10 structures, and rSE adds renormalised single excitations. The slabs have one shifted k-point, or 2×2 where that needed a large correction, and 10 Å or more of vacuum, and the response a cutoff of 200 eV, with our DFT code's own corrections for the mesh and that cutoff. A 2×2 mesh moved three such energies by at most 2%, and six with large corrections by 1 to 22% (about 0.02 eV at most). 400 eV moved three on Si(100) by about 1%. These values haven't been checked against measurements.", "k_mesh": "1×1", "reaction": "HCl(g) → HCl(surface, split or whole)", "mean_from_the_starting_surface_eV": {"RPA": -0.45, "RPA+rSE": -0.56}}, "run_times": ["r²SCAN+rVV10 relaxation of the starting surface in our DFT code, with other functionals' single points (154 atoms): 401 s on 16 vCPUs (AMD EPYC).", "r²SCAN+rVV10 relaxations of a gas in our DFT code, with other functionals' single points, 3 runs (2 to 4 atoms): 64 to 800 s each on 8 vCPUs (AMD EPYC).", "relaxations with the treatment undone, on the learned potential PET-MAD-S (1.6): 39 s on 16 vCPUs (AMD EPYC).", "HSE06 single points in our DFT code, from r²SCAN+rVV10's states (154 atoms): 37 s on one H100.", "basin hopping on the learned potentials PET-MAD-XS and PET-MAD-S (1.6), 2 runs (166 atoms): 5,872 to 9,350 s each on 16 vCPUs (AMD EPYC).", "r²SCAN+rVV10 relaxations of a coverage's candidates in our DFT code, with other functionals' single points (166 atoms): 5,814 s on 16 vCPUs (AMD EPYC).", "relaxations with a learned potential, and not DFT, 3 runs (166 atoms): 3 s each on one shared H100.", "r²SCAN+rVV10 relaxations of the surfaces that products leave behind, in our DFT code, with other functionals' single points (163 atoms): 2,883 s on 16 vCPUs (Intel Xeon).", "HSE06 single points in our DFT code, from r²SCAN+rVV10's states (166 atoms): 8,012 s on 32 vCPUs (AMD EPYC 9755).", "the RPA on PBEsol's orbitals, in our DFT code, 2 runs (2 to 166 atoms): 12 to 55 s each on one H100.", "the RPA on PBEsol's orbitals, in our DFT code (154 atoms): 57 s on one H200."]}